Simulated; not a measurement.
{"formula": "Ag2CdSnSe3S", "space_group": "Cm", "property": "surface energy and band edges", "of": {"face": "(1 1 1)", "terminations": ["Se, with Sn at 0.41 Å beneath it as cut", "Ag, with Se at 0.31 Å beneath it as cut"]}, "method": {"name": "r²SCAN+rVV10 on a slab, with HSE06 for the band edges that are marked so", "program": "dft", "known_error": "In our tests on ten faces, ionisation energies were on average 0.4 eV off in HSE06 and 0.8 in r²SCAN, and up to 1.1 and 1.7 too low (MgO), and seven faces' affinities 0.3 and 0.4 eV off on average, and up to 0.9 and 1.2; the surface energy is untested."}, "notes": ["The cut breaks 6.3 Ag–Se (2.63 to 2.65 Å), 1.6 Cd–S (2.56 Å) and 1.6 Sn–Se (2.55 Å) bonds per nm², for the two new faces together.", "The slab's two sides differ, so its energy and stress are their means, and any pair of numbers is in the order of the terminations.", "The slab is bare and stoichiometric. A learned potential (PET-OMat) chose its cut and starting positions, from which r²SCAN+rVV10 relaxed it, with its middle held. A reconstruction may have been missed.", "The values leave out spin–orbit coupling.", "The remaining notes are on the crystal's structure and ground state.", "r²SCAN+rVV10 puts Cu's and Ag's filled d levels too high, so such a compound's gap is typically 0.6 to 1.1 eV too narrow, and can close."], "caution": "Some of these results are doubtful; see the notes after them.", "values": {"mean_surface_energy_J_per_m2": 0.49, "ionisation_energy_eV": [5.54, 5.53], "electron_affinity_eV": [5.3, 5.29], "ionisation_energy_hse06_eV": [5.87, 5.89], "electron_affinity_hse06_eV": [5.05, 5.07], "mean_tensile_surface_stress_averaged_over_directions_N_per_m": 0.3, "outer_atoms_move_out_from_slab_middle_A": [{"Se": -0.1}, {"Ag": -1.04}]}, "structure": {"cell": {"a": 8.29, "b": 8.4, "c": 7.368, "beta": 123.9}, "sites": [["Ag", "4b", 0, 0.2329, 0], ["Cd", "2a", 0.4971, 0, 0.4806], ["Sn", "2a", 1.0028, 0, 0.4867], ["Se", "2a", 0.6324, 0, 0.2278], ["Se", "4b", 0.1202, 0.2434, 0.7351], ["S", "2a", 0.1245, 0, 0.253]], "relaxed_in": "r²SCAN+rVV10", "starting_structure": "a calculated one from the Open Quantum Materials Database", "slab": {"atoms": 48, "thickness_A": 20.2, "surface_cell": {"a": 5.9, "b": 11.1, "gamma": 104.7}}}, "ground_state": {"method": "r²SCAN+rVV10", "program": "dft", "energy_above_hull_meV_per_atom": 18, "magnetic_order": "none"}, "notes_on_the_results": {"notes": ["Relaxing moves Ag atoms by up to 1.2 Å, so the values are of a face that has rearranged, and may no longer end as it was cut.", "Another cut of this face, which the learned potential puts about as low or lower, wasn't calculated to the end or failed a check."]}, "run_times": {"this_property": ["The learned potential PET-OMat, first guess at the structure, which DFT may not use (8 atoms): 7 s on 4 vCPUs (AMD EPYC).", "The learned potential PET-OMat, screening and relaxations of candidate slabs, 4 runs (at most 128 atoms): from 49 s (1 face) to 2.3 min (13 faces) on 16 vCPUs, summing to 5.5 min.", "r²SCAN+rVV10 single point, 18 runs: from 17 s (32 atoms, 6 k-points, cell with vacuum) to 8.5 min (96 atoms, 25 k-points, cell with vacuum) on 16 vCPUs (AMD EPYC), summing to 39 min.", "r²SCAN+rVV10 single point, 4 runs (8 atoms): from 33 s (144 k-points) to 72 s (165 k-points) on 4 vCPUs, summing to 3.0 min.", "r²SCAN+rVV10 relaxation in a fixed cell, 5 runs (cell with vacuum): from 38 s (32 atoms, 8 k-points, 6 steps) to 2.0 min (48 atoms, 8 k-points, 6 steps) on 16 vCPUs (AMD EPYC), summing to 6.0 min.", "r²SCAN+rVV10 single point with band energies, 2 runs (48 atoms, 15 k-points, bands at 22 k-points, cell with vacuum): 2.5 to 2.6 min each on 16 vCPUs (AMD EPYC).", "r²SCAN+rVV10 single point with band energies, 2 runs (8 atoms, bands at 1 k-point): 29 s (75 k-points) and 38 s (100 k-points) on 4 vCPUs (Intel Xeon).", "HSE06 single point with band energies, 2 runs (8 atoms, 75 k-points): 35 s (bands at 5 k-points) and 36 s (bands at 1 k-point) on 16 vCPUs.", "HSE06 single point, 3 runs: from 51 s (8 atoms, 75 k-points) to 26 min (32 atoms, 6 k-points, cell with vacuum) on 16 vCPUs (AMD EPYC), summing to 45 min.", "Together these used 28 vCPU-hours.", "These runs were for 6 cuts of its faces together."]}}